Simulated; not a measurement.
{"formula": "K2NaScF6", "space_group": "Fm-3m", "property": "phonon spectrum", "method": {"name": "harmonic phonons by finite displacements in r²SCAN", "program": "Our DFT code for the forces and phonopy 4.13 for the interpolation, with our own scripts for the force constants and sums", "known_error": "In our tests of r²SCAN, 11 of 136 crystals with a measured structure had an imaginary mode, and in 7 crystals whose lowest mode was at 20i to 73i cm⁻¹, VASP's lay within 9 cm⁻¹ of it."}, "notes": ["The force constants are from frozen waves at 8 distinct wavevectors, on a superlattice that is at least 23 Å across.", "The LO–TO splitting is from Born charges and ε∞ found by perturbation theory in our DFT code with r²SCAN.", "The optical frequencies at Γ are without the shift of the longitudinal modes.", "The zone's boundary is listed only where a wave doubles the cell.", "The dispersion's lines are in the reciprocal axes of the conventional cell, and run from Γ up to the wave that doubles the primitive cell. At ζ = 0 the longitudinal modes have their shift for that direction.", "A negative frequency is an imaginary one.", "The remaining notes are on the crystal's structure and ground state.", "The gap of a halide in r²SCAN is typically 25 to 35% too narrow, by our tests."], "caution": "Some of these results are doubtful; see the notes after them.", "values": {"has_imaginary_modes": true, "most_imaginary_frequency_cm-1": -66, "most_imaginary_at": "Γ", "highest_frequency_cm-1": 584, "optical_frequencies_at_gamma_cm-1": [-66, -66, -66, 85, 85, 85, 91, 91, 91, 119, 119, 119, 217, 217, 217, 237, 237, 237, 297, 297, 297, 423, 423, 498, 498, 498, 540], "highest_longitudinal_frequency_at_gamma_cm-1": 584, "frequencies_at_zone_boundary_cm-1": {"X": [-64, 73, 73, 75, 75, 76, 81, 81, 95, 95, 129, 130, 137, 145, 145, 196, 196, 200, 202, 202, 251, 309, 309, 329, 423, 478, 503, 503, 521, 532], "L": [25, 48, 48, 70, 70, 85, 85, 88, 88, 89, 98, 106, 142, 150, 150, 212, 212, 218, 248, 248, 256, 256, 281, 284, 442, 442, 484, 484, 541, 582]}, "dispersion_cm-1": {"(ζ, 0, 0)": {"ζ = 0": [-66, -66, -66, 0, 0, 0, 85, 85, 91, 91, 91, 119, 119, 119, 141, 217, 217, 237, 237, 237, 262, 297, 297, 297, 423, 423, 498, 498, 540, 584], "ζ = 1/2": [-65, 31, 31, 50, 50, 83, 83, 84, 88, 88, 96, 125, 129, 129, 158, 211, 211, 220, 220, 238, 244, 290, 304, 304, 423, 445, 501, 501, 538, 562], "ζ = 1": [-64, 73, 73, 75, 75, 76, 81, 81, 95, 95, 129, 130, 137, 145, 145, 196, 196, 200, 202, 202, 251, 309, 309, 329, 423, 478, 503, 503, 521, 532]}, "(ζ, ζ, 0)": {"ζ = 0": [-66, -66, -66, 0, 0, 0, 85, 85, 91, 91, 91, 119, 119, 119, 141, 217, 217, 237, 237, 237, 262, 297, 297, 297, 423, 423, 498, 498, 540, 584], "ζ = 1/2": [14, 41, 43, 68, 73, 83, 83, 88, 90, 93, 97, 120, 132, 139, 151, 205, 215, 219, 228, 241, 256, 260, 287, 313, 436, 442, 484, 506, 539, 566], "ζ = 1": [-64, 73, 73, 75, 75, 76, 81, 81, 95, 95, 129, 130, 137, 145, 145, 196, 196, 200, 202, 202, 251, 309, 309, 329, 423, 478, 503, 503, 521, 532]}, "(ζ, ζ, ζ)": {"ζ = 0": [-66, -66, -66, 0, 0, 0, 85, 85, 91, 91, 91, 119, 119, 119, 141, 217, 217, 237, 237, 237, 262, 297, 297, 297, 423, 423, 498, 498, 540, 584], "ζ = 1/4": [-48, -37, -37, 52, 52, 81, 87, 87, 88, 88, 89, 111, 132, 132, 135, 225, 225, 229, 229, 230, 271, 282, 282, 292, 432, 432, 492, 492, 541, 583], "ζ = 1/2": [25, 48, 48, 70, 70, 85, 85, 88, 88, 89, 98, 106, 142, 150, 150, 212, 212, 218, 248, 248, 256, 256, 281, 284, 442, 442, 484, 484, 541, 582]}}, "density_of_states": {"bin_width_cm-1": 40, "percent_of_modes": [2, 12, 21, 11, 1, 16, 5, 8, 1, 0, 4, 3, 7, 5, 2], "percent_imaginary": 3.4}, "mean_frequency_cm-1": null, "zero_point_energy_meV_per_atom": null, "vibrational_entropy_J_per_K_mol_atoms": null, "isochoric_heat_capacity_J_per_K_mol_atoms": null}, "structure": {"cell": {"a": 8.436}, "sites": [["K", "8c", 0.25, 0.25, 0.25], ["Na", "4a", 0, 0, 0], ["Sc", "4b", 0.5, 0.5, 0.5], ["F", "24e", 0.2622, 0, 0]], "relaxed_in": "r²SCAN", "starting_structure": "a measured one from the Crystallography Open Database"}, "ground_state": {"method": "r²SCAN", "program": "our DFT code", "energy_above_hull_meV_per_atom": 0, "magnetic_order": "none"}, "notes_on_the_results": {"notes": ["There are imaginary modes at 5 of the 8 wavevectors that were calculated. The lowest calculated mode is 66i cm⁻¹ at Γ. It has 100% of its kinetic energy on F. F moves furthest. So the crystal would distort at 0 K, unless zero-point motion prevents it. Heat can make such a structure stable, which harmonic phonons can't show.", "The sums over the modes don't count as values, since they need every mode to be real. With every imaginary mode, which is 3.4% of all, taken as a real one of the same size, the sums over the zone give a mean frequency of 218 cm⁻¹, a zero-point energy of 40.6 meV per atom, and at 298 K an entropy of 32.5 and a heat capacity of 22.1 J/(K·mol of atoms). The lowest gap in the spectrum runs from 159 to 196 cm⁻¹."]}, "run_times": {"this_property": ["Our DFT code, r²SCAN single point, 13 runs: from 9 s (10 atoms, 4×4×4 k-mesh) to 30 s (20 atoms, 32 k-points) on 4 vCPUs (AMD EPYC), summing to 4.8 min.", "Our DFT code, r²SCAN single point, 25 runs (40 atoms, 16 k-points): 9 to 23 s each on 16 vCPUs (AMD EPYC), summing to 7.2 min.", "Our DFT code, r²SCAN DFPT permittivity and Born charges with their ground state (10 atoms, 4×4×4 k-mesh, further k-points of its own for the field's response): 15 s on 4 vCPUs (AMD EPYC).", "phonopy, phonon spectrum and thermal properties from given force constants (10 atoms): 3 s on 4 vCPUs (AMD EPYC).", "phonopy, phonon density of states from given force constants (10 atoms): 4 s on 4 vCPUs (AMD EPYC).", "phonopy, phonon dispersion from given force constants (10 atoms): 3 s on 4 vCPUs (AMD EPYC).", "Together these used 2.3 vCPU-hours."]}}